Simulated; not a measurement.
{"formula": "Be2TeSe", "space_group": "I-42d", "property": "point defect", "of": {"defect": "interstitial Te"}, "method": {"name": "r²SCAN supercell at one k-point, searched from several starting structures in PBEsol, corrected for its size, and set against HSE06's band edges", "program": "VASP 6.6.1, with our DFT code for the band edges and the permittivity, and pydefect 0.10.1 for the correction"}, "notes": ["Each charge's spin was chosen at a k-point that splits degenerate levels, and in PBEsol unless another came close there, so a higher one may be the true one.", "The remaining notes are on the crystal's structure and ground state.", "The gap in r²SCAN is typically 20 to 30% too narrow, by our tests.", "With spin–orbit coupling a gap in r²SCAN is usually too narrow, so it needn't be nearer the real one than the gap without."], "values": {"host_band_gap_eV": 2.95, "stable_charges": [2, 0, -2], "transition_levels": [{"charges": "+2/0", "above_valence_band_eV": 0.27, "below_conduction_band_eV": 2.68}, {"charges": "0/-2", "above_valence_band_eV": 2.7, "below_conduction_band_eV": 0.25}], "formation_energy_with_fermi_level_at_valence_band_top_eV": {"+2": 3.51, "+1": 3.9, "0": 4.06, "-2": 9.46}, "formation_energy_with_fermi_level_in_mid_gap_eV": 4.06, "growth_for_these_energies": {"favours_the_defect": "most", "chemical_potentials_from_elements_at_0_K_eV": {"Te": 0.0}, "in_equilibrium_with": ["the phases into which the crystal would decompose, in its place", "elemental Te"]}, "opposite_growth": {"chemical_potentials_from_elements_at_0_K_eV": {"Te": -0.93}, "in_equilibrium_with": ["the phases into which the crystal would decompose, in its place", "elemental Be", "solid BeTe from the Materials Project"], "adds_to_formation_energy_eV": 0.93}}, "structure": {"cell": {"a": 5.412, "c": 10.811}, "sites": [["Be", "8d", 0.2779, 0.25, 0.125], ["Te", "4a", 0, 0, 0], ["Se", "4b", 0, 0, 0.5]], "relaxed_in": "r²SCAN", "starting_structure": "a calculated one from the Alexandria database"}, "ground_state": {"method": "r²SCAN", "program": "our DFT code", "energy_above_hull_meV_per_atom": 28, "magnetic_order": "none"}, "notes_on_the_results": {"notes": ["Charges from +2 to −2 were calculated, in a supercell of 48 atoms whose images lie 10.1 Å apart. There, at one mean-value k-point, away from Γ, VASP relaxed 46 defect structures with PBEsol, and then, with r²SCAN, the best at each charge that the defect held. A relaxation stops, often at its first step in the second functional, once it is predicted to gain under 4 meV more in the first or 8 meV in the second, and that gain is counted. One that runs out of steps may have up to 50 meV left. The size correction (after Kumagai and Oba) uses a static permittivity of 8.0.", "Aligned by the mean electrostatic potential, HSE06's valence-band top lies 0.31 eV below r²SCAN's, and its conduction-band bottom 0.03 eV above r²SCAN's, whose gap is 2.62 eV with the supercell's settings. These values leave out spin–orbit coupling, which narrows the ground state's gap by 0.19 eV. Unless it is said below, a deep level stays put while those edges move, so its depth changes by that edge's shift.", "The level (+2/0) takes more than one electron at once (negative U), and there the charge +1 lies 0.12 eV higher. The level (0/−2) takes more than one electron at once (negative U), and there the charge −1 lies 0.34 eV higher with its hole self-trapped (and its self-interaction taken out).", "At a charge of −2, it has 4 Be at 2.41 to 2.45 Å, and one Se atom has moved 4.2 Å away from it. At a charge of 0, it has 4 Be at 2.35 to 2.43 Å, and one Se atom has moved 2.9 Å away from it. At a charge of +2, it has 3 Be at 2.36 to 2.50 Å and 1 Se at 2.57 Å, and one Se atom has moved 2.1 Å away from it.", "These energies put the crystal 28 meV per atom above its competing phases of other formulas, which is within the functional's error, so it is taken as level with them, which narrows the chemical potentials' range or fixes them.", "The following capture's numbers are only for information, and aren't settled, since one of its two states is never stable. At a charge of −1 the defect can capture an electron from the conduction-band bottom, which frees 0.59 eV. Its luminescence isn't settled, since the defect has no clear centre, which the size correction needs for a change of charge with the atoms held, so these numbers are only for information. The atoms then move, and give 0.43 eV to phonons, so the emission peaks at 0.16 eV. Of that relaxation, 0.02 eV is the correction for the cell's size, mostly for the ions' polarisation beyond it. The motion and its forces are only those within the cell. By the forces that set off that motion, the phonons' mean energy is 37 meV, and so the Huang–Rhys factor is 12. That makes the band 0.30 eV wide at half its height in the cold, and 0.38 eV at 300 K. The two states' parabolas cross 0.01 eV up, which is the classical barrier to capture without light. Any error in HSE06's gap passes into these energies. This capture is at the level (−1/−2), 2.36 eV above the valence-band top and 0.59 eV below the conduction-band bottom. That isn't among the levels above, since the state at a charge of −1 misses being stable by 0.34 eV where it comes nearest. In that state the hole traps itself. 34% of its orbital is on one Te, with 20% on one Se and 10% on one Be, up to 4.9 Å away. The Te's 3 bonds to Be, of 2.29 to 2.46 Å, change by between −0.01 and +1.19 Å. The Te moves 0.77 Å relative to those neighbours. Another bond of 3.01 Å, between one Se and one Te, shortens by 0.32 Å. Stiff modes rule the phonons' mean energy, and far softer ones may rule the atoms' motion, so that Huang–Rhys factor can't be trusted. By these energies so much of what the capture frees goes to phonons that it would hardly give light, so its peak and width are only for information. In our tests in GaN, this method's emission peaks were 0.15 to 0.9 eV too low.", "That near the valence-band top, and at so high a charge, (+2/0) may not lie in the gap at all, given the error of the correction for the cell's size. That near the conduction-band bottom, and at so high a charge, (0/−2) may not lie in the gap at all, given the error of the correction for the cell's size. At charges of +2, 0 and −2, 13 of the structures began with this Te exchanged with a nearby Se. Low-lying results were relaxed at neighbouring charges too. The promising ones were relaxed with r²SCAN too, and were to count only where they lay over 0.05 eV below the best other structure. In VASP's runs with r²SCAN, those led to a lower structure than the rest of the search did, by 0.50 eV at 0 and 1.11 eV at −2. At 0 and −2 this Te has taken the place of one Se, and lies 0.15 to 0.24 Å from that site. So the defect is there really Te on Se's site, with an interstitial Se 3.11 to 4.15 Å away. At 0 that Se has 2 Be at 2.11 to 2.18 Å and 1 Se at 2.26 Å. No barrier between the forms was calculated, so a higher one may persist, with other levels. At +1 a structure with this Te on Se's site and one with it sharing Se's site are about equally low, so which of them the defect takes is uncertain. The distortions that might trap a carrier at −2 were sought only on the Te and the atoms nearest it, which needn't include the displaced Se. Once this Te has the site of one Se, and that atom lies about 4.2 Å away or more, the two are taken as separate defects, and aren't counted here. Those may together cost less.", "Where this defect's charge is −1 or −2, an atom has left its site, or a carrier lies some way off, so the defect has no clear centre. The size correction's point charge is then put at whichever of several places, among the defect's parts, makes the correction largest. One point charge describes so extended a defect only roughly, so those energies and their levels are less sure.", "With the Fermi level at the valence-band top, the formation energy is 7.10 eV at a charge of −1. By these runs that charge is never stable.", "The size correction reaches 1.6 eV, so the energy at a charge of +2 is less sure. The level (+2/0) lies inside r²SCAN's own valence band, and would leave the gap if it moved with that edge to HSE06's. Only its likeliest places were calculated, so a lower one may have been missed. At a charge of +2 it has pushed one Se so far that it may have taken that atom's site, and left that atom as the interstitial. The two may then cost less apart. Only the nearest neighbours are listed, so longer bonds may be left out. HSE06 often makes so wide a gap too narrow, by a few tenths of an eV or, in the widest, by over 2 eV, so levels may lie further from one edge or both than is given, and one just inside the true gap may be missed. The edges' error also passes into the formation energies of charged states, and of those with a shallow or localised carrier."], "on_the_method": {"known_error": "This sort of defect wasn't checked systematically, but donors' levels deeper than 0.1 eV were 0.4 eV from measured ones on average, and anion vacancies' 0.6 eV; formation energies were 0.5 eV off for Schottky and Frenkel pairs, nearly all in halides, and a like calculation of neutral oxygen vacancies was 0.8 eV off."}}, "run_times": {"this_property": ["Our DFT code, r²SCAN single point (8 atoms, 75 k-points): 6 s on 4 vCPUs (Intel Xeon Platinum 8375C).", "Our DFT code, HSE06 single point with band energies (8 atoms, 75 k-points, bands at 1 k-point): 41 s on 16 vCPUs (AMD EPYC).", "Our DFT code, r²SCAN single point with band energies (8 atoms, 147 k-points, bands at 4 k-points): 9 s on 4 vCPUs (AMD EPYC).", "Our DFT code, r²SCAN DFPT Γ-point phonons, permittivity and Born charges with their ground state (8 atoms, 5×5×5 k-mesh, further k-points of its own for the field's response): 16 s on 16 vCPUs (AMD EPYC).", "pydefect, finite-size charge corrections, 56 runs: 2 to 5 s each on 4 vCPUs, summing to 2.5 min.", "Its runs, timed or not, include those on the perfect crystal, and any on an element, but not those behind its hull of competing phases."]}}